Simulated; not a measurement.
{"formula": "Sc2Ag4In3", "space_group": "P-3m1", "property": "plasma frequency and Fermi velocity", "method": {"name": "r²SCAN", "program": "The DFT code and BoltzTraP2 26.3.1", "known_error": "In our tests on 28 metals, its plasma frequencies missed the measured ones by 13% in the median and were mostly too high, most of all in the magnets Fe and FeSn, at 1.7 and 2.6 times the measured."}, "notes": ["BoltzTraP2 interpolated the bands from 348 irreducible k-points. The sums over the Fermi surface are at 300 K, without spin–orbit coupling. The plasma frequency is Drude's, unscreened. All electrons are taken to have one mean free path λ, which isn't calculated. Correlations that make electrons heavier are left out."], "values": {"plasma_frequency_eV": 3.72, "rms_fermi_velocity_1e5_m_per_s": 5.22, "resistivity_times_mean_free_path_1e-16_ohm_m2": 19.8, "lowest_plasma_frequency_eV": 3.56, "highest_plasma_frequency_eV": 3.8, "resistivity_times_mean_free_path_along_best_axis_1e-16_ohm_m2": 19.2, "resistivity_times_mean_free_path_along_worst_axis_1e-16_ohm_m2": 21.2}, "structure": {"cell": {"a": 4.821, "c": 8.886}, "sites": [["Sc", "2d", "1/3", "2/3", 0.2153], ["Ag", "2c", 0, 0, 0.3284], ["Ag", "2d", "1/3", "2/3", 0.8935], ["In", "1a", 0, 0, 0], ["In", "2d", "1/3", "2/3", 0.5712]], "relaxed_in": "r²SCAN", "starting_structure": "a calculated one from the Alexandria database"}, "ground_state": {"method": "r²SCAN", "program": "dft", "energy_above_hull_meV_per_atom": 63, "magnetic_order": "none"}, "notes_on_the_results": {"notes": ["The plasma frequency is 3.80 eV in the ab plane and 3.56 along c, with a root mean square of 3.72. On their own k-mesh, these sums have 0.39 states per eV and atom at the Fermi level.", "The resistivity times λ is 19.2 × 10⁻¹⁶ Ω m² in the ab plane and 21.2 along c, with a harmonic mean of 19.8."]}, "run_times": {"this_property": ["r²SCAN single point with band energies (9 atoms, 320 k-points, bands at 54 k-points): 14 s on 4 vCPUs (AMD EPYC).", "r²SCAN single point with band energies, 4 runs (9 atoms, 320 k-points): from 11 s (bands at 161 k-points) to 21 s (bands at 320 k-points) on 16 vCPUs (AMD EPYC), summing to 61 s.", "BoltzTraP2, band interpolation and Boltzmann transport, 3 runs (9 atoms, 8 bands): from 5 s (54 irreducible k-points) to 6 s (348 irreducible k-points) on 4 vCPUs (AMD EPYC), summing to 17 s.", "Together these used 18 vCPU-minutes."]}}